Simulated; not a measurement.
{"formula": "K5SbO5", "space_group": "C2", "property": "Mössbauer parameters", "of": {"nucleus": "121Sb"}, "method": {"name": "r²SCAN", "program": "dft", "known_error": "In our tests its isomer shifts missed 16 measured ones by 0.5 mm/s on average, and its quadrupole couplings missed 83 measured ones of various elements, three of them Sb's, by 10% in the median."}, "notes": ["The parameters are for atoms at rest. Velocities are for the γ ray of 37.13 keV. The coupling is eQVzz, for the ground level's tabulated quadrupole moment Q of −543 mb (Stone, IAEA, INDC(NDS)-0833, 2021).", "The isomer shift is against InSb, from the density at the nucleus by a straight line that is fitted to the measured shifts of 16 sites. In our tests that line put InSb itself at +0.47 mm/s, and not at zero. How well it ranks similar crystals hasn't been tested.", "Spin–orbit coupling is left out, which can move the gradients at and beside Sb. In our tests it moved some heavy elements' by next to nothing, and Bi's in Bi₂Se₃ by over half.", "The remaining notes are on the crystal's structure and ground state.", "The gap in r²SCAN is typically 20 to 30% too narrow, by our tests."], "caution": "The crystal's structure or ground state is in some doubt; see the notes after the results.", "values": {"sites": {"Sb": {"isomer_shift_mm_per_s": 6.46, "quadrupole_coupling_mm_per_s": -2.53, "Vzz_1e21_V_per_m2": 5.77, "asymmetry": 0.69, "Vzz_axis": "along b (towards a neighbouring O)"}}}, "structure": {"cell": {"a": 11.565, "b": 5.496, "c": 7.061, "beta": 110.84}, "sites": [["K", "2a", 0, 0, 0], ["K", "4c", 0.1653, 0.4708, 0.3368], ["K", "4c", 0.1955, 0.4754, 0.8067], ["Sb", "2b", 0, 0.0107, 0.5], ["O", "2b", 0, 0.3608, 0.5], ["O", "4c", 0.1244, 0.9424, 0.3728], ["O", "4c", 0.1347, 0.9577, 0.773]], "relaxed_in": "r²SCAN", "starting_structure": "a calculated one from the Open Quantum Materials Database"}, "ground_state": {"method": "r²SCAN", "program": "dft", "energy_above_hull_meV_per_atom": 57, "magnetic_order": "none"}, "notes_on_the_results": {"notes": ["By Löwdin's projections, Sb's valence shell holds 1.07 s and 1.91 p electrons, of which the p orbital along the axis of Vzz holds 0.65 electrons, and the two across it 0.63 each on average. These counts move charge from anions to cations, so they compare only between sites with like neighbours, and to about 0.03 electron. In our tests an imbalance of under 0.2 electron followed the gradient poorly. In a few test crystals an s electron was worth about −19 mm/s of shift, and a p electron +1.", "The remaining notes are on the crystal's structure and ground state.", "The crystal lies 57 meV per atom above another structure of this formula, one built by analogy with a form of Na₅TaO₅, in space group C2/c."]}, "run_times": {"this_property": ["r²SCAN single point with electric field gradients (11 atoms, 240 k-points): 30 s on 4 vCPUs (Intel Xeon).", "r²SCAN single point (11 atoms, 240 k-points): 50 s on 4 vCPUs (Intel Xeon).", "Together these used 5.3 vCPU-minutes."]}}